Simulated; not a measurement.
{"formula": "MgZrTi2N", "space_group": "P4/mmm", "property": "electric field gradients and quadrupole couplings", "method": {"name": "r²SCAN", "program": "dft", "known_error": "In our tests on 74 crystals, none a known magnet or with a U, 83 quadrupole couplings lay typically 10% from the measured ones, but small ones can be far off, and in four salts with nearly degenerate d orbitals Fe's Mössbauer splittings were mostly 1.6 to 3 times too large."}, "notes": ["The gradients are for atoms at rest. Vzz is the tensor's principal value of largest size. A coupling is the size of eQVzz/h, for the isotope's tabulated quadrupole moment Q (Stone, IAEA, INDC(NDS)-0833, 2021).", "The gradients are those of the magnetic state, whose order, uneven filling of the orbitals or slight distortion can give a site a gradient or an asymmetry that the structure's symmetry forbids. Where it makes a site's atoms differ, the largest is given. An NQR line leaves out the hyperfine field of that order, which would split it."], "caution": "Some of these results are doubtful; see the notes after them.", "structure": {"cell": {"a": 4.184, "c": 4.54}, "sites": [["Mg", "1a", 0, 0, 0], ["Zr", "1c", 0.5, 0.5, 0], ["Ti", "2e", 0, 0.5, 0.5], ["N", "1d", 0.5, 0.5, 0.5]], "relaxed_in": "r²SCAN", "starting_structure": "a calculated one from the Alexandria database"}, "values": {"sites": {"Mg": {"Vzz_1e21_V_per_m2": 0.24, "asymmetry": 0.0, "isotope": "25Mg", "quadrupole_coupling_size_MHz": 1.16, "highest_NQR_line_MHz": 0.349}, "Zr": {"Vzz_1e21_V_per_m2": -11.5, "asymmetry": 0.0, "isotope": "91Zr", "quadrupole_coupling_size_MHz": 49.1, "highest_NQR_line_MHz": 14.7}, "Ti": {"Vzz_1e21_V_per_m2": -8.36, "asymmetry": 0.19, "isotope": "49Ti", "quadrupole_coupling_size_MHz": 49.9, "highest_NQR_line_MHz": 10.7}, "N": {"Vzz_1e21_V_per_m2": 0.59, "asymmetry": 0.0, "Vzz_axis": "along c (towards a neighbouring Zr)", "isotope": "14N", "quadrupole_coupling_size_MHz": 0.291, "highest_NQR_line_MHz": 0.219}}}, "ground_state": {"method": "r²SCAN", "program": "dft", "energy_above_hull_meV_per_atom": 113, "magnetic_order": "antiferromagnetic", "kind_of_order_is_decided_in_this_method": false}, "notes_on_the_results": {"notes": ["By Löwdin's projections, N's p orbital along the axis of Vzz holds 1.42 electrons, and the two across it 1.44 each on average. These counts move charge from anions to cations, so they compare only between sites with like neighbours, and to about 0.03 electron. In our tests an imbalance of under 0.2 electron followed the gradient poorly.", "At Mg, Zr and Ti, a coarser mesh of k-points may change the gradient by up to a quarter, or by 0.04 × 10²¹ V/m² where it is small.", "The remaining notes are on the crystal's structure and ground state.", "The magnetic order is undecided, since the lowest states are too close to rank with confidence. DFT often gives a metal weak moments that the real one lacks, so this one's may not be real."]}, "run_times": {"this_property": ["r²SCAN single point with electric field gradients, 2 runs (10 atoms, spin-polarised): 16 s (2,400 k-points) and 27 s (1,210 k-points) on 16 vCPUs.", "r²SCAN single point (10 atoms, 576 k-points, spin-polarised): 24 s on 16 vCPUs (Intel Xeon).", "Together these used 18 vCPU-minutes."]}}